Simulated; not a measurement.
{"formula": "Ca5ScIn6", "space_group": "Immm", "property": "optical response and colour of a metal", "method": {"name": "r²SCAN", "program": "dft", "known_error": "In our tests on 21 metals, its reflectance near 633 nm missed the measured one by 4 percentage points in the median, but by 19 to 28 in copper, TiN and AuAl₂, and in an earlier test by 38 in VN."}, "notes": ["The spectrum is that of independent particles, without local fields or spin–orbit coupling. The free electrons' damping isn't calculated, but taken as 0.1 eV. The transitions between bands are smeared by 0.1 eV, and their lifetimes, which would smooth peaks and dips, are left out.", "A reflectance is a flat surface's at normal incidence, and the colour is that of its mirror reflection in daylight. They and ε are means over polarisations. The film is free-standing and has that mean ε, and the sunlight is AM1.5G. The sphere is far smaller than the wavelength, and a value for a range is a mean over photon energy.", "The lowest plasmon is taken as the first energy at which ε₁ rises through zero with an ε₂ under 2, or under 5 if that zero is sharp. The strongest peak of energy loss can lie far higher. Over 8 eV ε₁ often grazes zero, so the plasmon can be many eV wide, and another zero could have counted. Its energy hasn't been tested against measurement."], "structure": {"cell": {"a": 5.406, "b": 7.445, "c": 16.191}, "sites": [["Ca", "2a", 0, 0, 0], ["Ca", "4i", 0, 0, 0.3208], ["Ca", "4j", 0.5, 0, 0.1621], ["Sc", "2d", 0.5, 0, 0.5], ["In", "4h", 0, 0.2217, 0.5], ["In", "8l", 0, 0.2699, 0.1584]], "relaxed_in": "r²SCAN", "starting_structure": "a calculated one from the Alexandria database"}, "values": {"unscreened_plasma_energy_of_free_electrons_eV": 4.15, "least_unscreened_plasma_energy_over_polarisations_eV": 4.01, "polarisation_of_plasmon_and_onset": "none, as they are those of the mean ε", "lowest_plasmon_eV": 11.45, "interband_onset_eV": null, "reflectance_percent": {"450 nm": 60, "550 nm": 61, "633 nm": 61, "650 nm": 62}, "permittivity_at_633_nm": {"ε1": -7.4, "ε2": 19}, "interband_ε2": {"0.5 eV": 82, "0.75 eV": 38, "1 eV": 22, "1.25 eV": 19, "1.5 eV": 22, "2 eV": 18, "3 eV": 9.2, "5 eV": 5.4}, "plasmonic_quality_−ε1/ε2_at_633_nm": 0.39, "colour_CIELAB": {"L*": 82, "a*": 0, "b*": 1, "C*": 1}, "sunlight_absorbed_by_an_opaque_piece_percent": 36, "daylight_through_a_10_nm_film_percent": 26, "width_of_hyperbolic_range_eV": 0.0, "absorption_of_a_small_sphere_in_water_um2_per_um3": {"400 to 700 nm": 19, "700 to 1350 nm": 6.1}, "mean_interband_ε2_from_800_to_2500_nm": 32}, "ground_state": {"method": "r²SCAN", "program": "dft", "energy_above_hull_meV_per_atom": 22, "magnetic_order": "none"}, "notes_on_the_results": {"notes": ["The free electrons' plasma energy is 4.15 eV (4.1 along a, 4.0 along b and 4.4 along c). With the transitions between bands, the lowest plasmon lies at 11.45 eV, where the mean ε₁ rises through zero and ε₂, with the free electrons' part, is 0.24.", "The mean ε₂ of the transitions between bands is already over 1 at 0.3 eV, the lowest energy that is looked at, so no onset is given. A clear window, in which it stays under 1 just above the plasmon, is looked for only where the plasmon lies under 5 eV.", "The absorption of a small sphere of it in water has no strong, clear peak between 0.5 and 5 eV, but rises to 94 μm² per μm³ by 5 eV. The sphere's plasmon needs ε₁ near −3.5 and a small ε₂."]}, "run_times": {"this_property": ["r²SCAN single point with independent-particle optics (12 atoms, 200 k-points, 100-point k-mesh for the optics, 190 bands, k·p interpolation between the k-points): 2.3 min on 4 vCPUs (AMD EPYC)."]}}